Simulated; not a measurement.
{"formula": "C4H6MnO6", "space_group": "P2_12_12_1", "property": "refractive index and optical absorption", "method": {"name": "r²SCAN+U+rVV10 by independent particles, moved to HSE06's gap, without excitons, local fields, phonons or spin–orbit coupling", "program": "dft", "known_error": "We have no test on magnets, and in our tests on 54 other crystals with direct gaps over 1.2 eV, it missed the refractive index measured below the gap by 3% on average."}, "notes": ["In a magnet one shift for all transitions is crude, and those within an ion's own shell, which colour many such crystals, are missing.", "The onsets share the error of HSE06's gap. We have no test on such salts of divalent manganese, and in our tests on ten ionic halides without moments, to which it gave 4 to 6 eV, HSE06 was 1.1 to 2.6 eV narrower than the measured band gap.", "Coordinates of k are in the reciprocal axes of the conventional cell.", "The remaining notes are on the crystal's structure and ground state.", "In our tests on oxides of divalent Mn or Ni, the gap in r²SCAN with a U was mostly too narrow, by up to 1.8 eV.", "r²SCAN+U+rVV10 can choose the wrong magnetic order, or give one to a crystal that really has none."], "structure": {"cell": {"a": 7.971, "b": 9.051, "c": 8.785}, "sites": [["Mn", "4a", 0.1054, 0.0696, 0.3877], ["H", "4a", 0.0024, 0.3381, 0.5318], ["H", "4a", 0.0352, 0.3567, 0.3566], ["H", "4a", 0.1039, 0.2144, 0.7698], ["H", "4a", 0.1357, 0.2475, 0.9652], ["H", "4a", 0.1527, 0.4965, 0.7323], ["H", "4a", 0.23, 0.5847, 0.9561], ["C", "4a", 0.0931, 0.4451, 0.8316], ["C", "4a", 0.0944, 0.9406, 0.6998], ["C", "4a", 0.1497, 0.7187, 0.3206], ["C", "4a", 0.1635, 0.2894, 0.851], ["O", "4a", 0.0829, 0.3135, 0.4498], ["O", "4a", 0.0776, 0.8427, 0.3258], ["O", "4a", 0.075, 0.6013, 0.2853], ["O", "4a", 0.1214, 0.5333, 0.9625], ["O", "4a", 0.1393, 0.8811, 0.8244], ["O", "4a", 0.1951, 0.9963, 0.6071]], "relaxed_in": "r²SCAN+U+rVV10 (U = 1.7 eV on Mn)", "starting_structure": "a measured one from the Crystallography Open Database"}, "values": {"refractive_index_at_long_wavelengths": 1.6, "electronic_permittivity": 2.57, "refractive_index_at_589_nm": 1.62, "refractive_index_at_589_nm_by_polarisation": {"along a": 1.62, "along b": 1.63, "along c": 1.61}, "birefringence_at_long_wavelengths": 0.022, "birefringence_at_589_nm": 0.024, "abbe_number": 56, "onset_of_direct_absorption_at_1_per_μm_eV": 5.37, "onset_above_band_gap_eV": 0.04, "onset_of_direct_absorption_at_10_per_μm_eV": 6.82, "direct_absorption_at_589_nm_per_μm": 0, "efficiency_of_an_ideal_solar_cell_0.5_μm_thick_by_direct_absorption_percent": 0.0}, "ground_state": {"method": "r²SCAN+U+rVV10", "program": "dft", "energy_above_hull_meV_per_atom": 117, "magnetic_order": "antiferromagnetic"}, "notes_on_the_results": {"notes": ["Every transition is moved up by 1.22 eV, which makes the least direct gap 5.34 eV, as in HSE06. That is also its band gap.", "The transition across r²SCAN+U+rVV10's least direct gap, at the zone-boundary point k = (0, 0.5, 0), is weak: its Kane energy 2|p|²/m is 0.03 eV, as a mean over polarisations (0.00 along a, 0.02 along b and 0.07 along c). That is summed over the 2 transitions within about 0.03 eV of the lowest. The first transition at that point whose mean Kane energy is 1 eV or more lies 2.48 eV higher.", "The polarisations' onsets lie close together: their spread, from where one reaches 1 per μm to where all do, is 0.05 eV.", "Up to 12 eV, the mean ε₂, smoothed by 0.1 eV, has 5 peaks, of which the lowest in energy and the most prominent are 0.16 at 5.8 eV, 2.0 at 8.3 eV, 1.7 at 9.7 eV and 1.8 at 10.7 eV."]}, "run_times": {"this_property": ["HSE06 single point with band energies (68 atoms, 8 k-points, bands at 6 k-points, spin-polarised): 2.3 min on 16 vCPUs (AMD EPYC).", "r²SCAN+U+rVV10 single point with independent-particle optics (68 atoms, 72 k-points, 36-point k-mesh for the optics, 324 bands, k·p interpolation between the k-points, spin-polarised): 4.4 min on 16 vCPUs (AMD EPYC).", "r²SCAN+U+rVV10 single point with independent-particle optics (68 atoms, 72 k-points, 1 k-point for the optics, 121 empty bands, spin-polarised): 4.0 min on 16 vCPUs (AMD EPYC).", "Together these used 2.9 vCPU-hours."]}}